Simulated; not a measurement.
{"material": "amorphous SrTiO₃", "defect": "Al in place of Ti", "method": "These results are calculated by density functional theory, in the hybrid HSE06 unless a key names another functional. The film is modelled by 6 periodic cells, with no surface, which were chosen from 8 for a low energy and a wide gap. First the learned potential PET-MAD-S 1.6 quenched them from the melt at about 60 K/ps, with springs to keep hot anions from pairing. r²SCAN then aged each by keeping whichever of over 100 local disturbances lowered it, and r²SCAN+rVV10 relaxed it to zero stress. Plain r²SCAN then relaxed its atoms once more. Each site is a random Ti atom of a cell. The film only relaxes about the defect, and isn't melted or annealed with it, so an impurity that was there during growth may be bonded otherwise. Our plane-wave PAW DFT code relaxed each charge at fixed volume and spin, first in r²SCAN (500 eV) from distorted starts and from the neighbouring charges' structures, and then in HSE06 (450 eV) from the best of those, at Γ. Spin–orbit coupling and zero-point motion are left out. Charged cells have Kumagai and Oba's correction, and vertical levels that of Gake et al., both in our own code, with the film's dielectric constants from perturbation theory in r²SCAN, at Γ in one to three of its cells.", "known_error": "In our tests, mostly on vacancies, H and main-group guests in oxides and nitrides, a site's thermodynamic level in HSE06 moved by 0.05 eV in VASP at the same structures (root mean square), by 0.2 in a cell four times as large, and by 0.2 with 60% more starts, which moved a mean of six sites by 0.1. Most hardly moved, and a few by 1 eV or more. Those starts moved HSE06's vertical levels by 0.4 eV, and formation energies in both HSE06 and r²SCAN by 0.2, apart from two sites in Si₃N₄. Where we compared them, HSE06's gaps of such cells lay from about 1.5 eV under measured ones (SiO₂ and AlN) to about 1 over (Nb₂O₅), so whether a level near an edge is in a real film's gap isn't settled.", "check_against_measurements": "In HSE06, eleven vertical levels in amorphous oxides were 0.9 eV from measured absorption, photoemission and detrapping energies (root mean square), which misses our bar of 0.6, though an absorption also has the attraction that these leave out. The error in a change was 1.2 eV, against 2.1 for predicting none. HSE06's thermodynamic levels in two silicate glasses failed against redox potentials in melts: under 80% of pairs were in order, and changes were worse than predicting none. A melt compensates each charge and these cells don't, and the errors follow the defect's charge, by about 1 eV for each unit.", "definitions": "A level is the Fermi level at which two relaxed charges are equal in energy, whatever barrier lies between them. A vertical level keeps the atoms of its first charge, and has no attraction between electron and hole. Each method's edges are its own highest filled and lowest empty levels of the same cell with nothing added. They can be tail states, and they and the film's own traps can lie on the miscoordinated atoms that a fast quench leaves. U is the level at which a charge gains an electron less that at which it loses one. It is given only at sites where every carrier is on or beside the defect, and the spin on the Al changes in both steps with no bond between anions made or broken, so its mean needn't be the difference of the mean levels. A carrier counts as spread if under about half of it lies in a sphere of 15 atoms' volume. So small a cell can't hold a shallow, hydrogen-like state. A state with no unpaired electron is spin-restricted. Each method has its own state of each charge, which is the lowest that it found, except that one with a spread carrier has to be 0.7 eV lower to count, and one with a carrier trapped elsewhere 0.5 eV. Charges that weren't tried can be lower, as the film itself can trap further carriers. A bond is any contact within 0.45 Å of the covalent radii's sum that no third atom bridges at over 80°. Formation energies have the Fermi level at the method's own valence edge, and exchange atoms with fcc Al and ω-Ti. They leave out what the glass itself gained, where undoing the defect shows a gain. If the Al held all the change, its formal valence would be the charge plus 4. An atom's spin or share is that in its Voronoi cell.", "charges_tried": ["0", "−1"], "site": "4 of 6", "place_angstrom": [10.32, 1.08, 6.12], "bonds_of_the_Ti_that_was_there_in_r2scan": "O at 1.74, O at 1.84, O at 1.95, O at 1.97, O at 2.07 Å", "the_host_cells_atoms_by_number_of_bonds_in_r2scan": {"O": {"2": 1, "3": 5, "4": 33, "5": 22, "6": 2}, "Sr": {"6": 5, "7": 6, "8": 7, "9": 2, "11": 1}, "Ti": {"5": 8, "6": 13}}, "structure_before_relaxing_made_from_the_r2scan_host": {"lattice_angstrom": [[11.623, 0.086, 0.203], [0.08, 11.155, -0.234], [0.199, -0.234, 11.164]], "positions_angstrom": {"O1": [11.11, 8.14, 3.81], "O2": [3.4, 0.65, 3.55], "O3": [3.21, 3.46, 8.65], "O4": [3.97, 2.57, 1.75], "O5": [3.68, 6.94, 3.27], "O6": [11.49, 10.85, 5.06], "O7": [1.55, 6.43, 5.13], "O8": [6.95, 2.61, 6.33], "O9": [7.47, 6.14, 0.04], "O10": [7.49, 2.05, 10.64], "O11": [10.13, 10.28, 2.56], "O12": [7.24, 10.14, 2.81], "O13": [3.81, 10.5, 0.5], "O14": [6.5, 9.75, 10.36], "O15": [1.1, 6.54, 2.18], "O16": [7.29, 4.49, 8.95], "O17": [10.37, 5.46, 4.07], "O18": [10.84, 2.61, 5.48], "O19": [9.62, 5.87, 9.47], "O20": [6.92, 5.01, 4.86], "O21": [10.44, 7.16, 7.26], "O22": [8.85, 0.82, 4.83], "O23": [1.67, 3.46, 6.58], "O24": [8.97, 4.5, 6.59], "O25": [1.11, 10.82, 2.01], "O26": [4.11, 9.79, 8.97], "O27": [4.5, 1.27, 10.24], "O28": [3.69, 7.41, 7.59], "O29": [6.47, 0.23, 7.85], "O30": [5.44, 8.29, 1.17], "O31": [1.37, 2.44, 2.83], "O32": [5.07, 9.1, 5.41], "O33": [5.28, 3.84, 10.75], "O34": [1.53, -1.08, 10.09], "O35": [9.07, 6.86, 1.97], "O36": [2.56, 4.17, 11.43], "O37": [2.23, 0.94, 8.79], "O38": [6.06, 7.23, 9.67], "O39": [6.73, 4.07, 1.74], "O40": [2.04, 1.56, 0.28], "O41": [11.88, 12.34, 7.32], "O42": [1.95, 9.81, 7.21], "O43": [1.0, 7.49, 8.68], "O44": [10.41, 7.88, -0.2], "O45": [7.34, 1.69, 2.69], "O46": [6.11, 0.27, 5.12], "O47": [1.86, 9.1, 3.93], "O48": [3.98, 2.0, 6.27], "O49": [5.12, 4.59, 7.12], "O50": [0.36, 3.55, 9.21], "O51": [10.92, 9.75, 8.68], "O52": [8.57, 8.22, 9.12], "O53": [8.54, 11.24, 0.61], "O54": [9.89, 2.08, 2.1], "O55": [6.88, 7.75, 4.09], "O56": [3.34, 7.62, 10.31], "O57": [10.95, 5.43, 1.13], "O58": [10.36, 1.29, 10.52], "O59": [9.04, 1.12, 7.44], "O60": [7.16, 6.52, 7.28], "O61": [9.22, 3.81, 11.27], "O62": [7.91, 9.56, 5.97], "O63": [3.8, 4.24, 4.76], "Sr64": [2.61, 4.55, 2.73], "Sr65": [7.93, 8.8, 0.78], "Sr66": [4.36, 5.59, 9.25], "Sr67": [5.87, 0.79, 0.88], "Sr68": [6.24, 6.29, 2.4], "Sr69": [6.28, 8.84, 7.84], "Sr70": [0.44, 8.44, 6.09], "Sr71": [8.75, 7.08, 5.44], "Sr72": [4.78, 6.62, 5.5], "Sr73": [5.73, 2.47, 8.61], "Sr74": [0.3, 2.85, 11.68], "Sr75": [4.07, -0.26, 6.91], "Sr76": [9.58, 3.28, 8.81], "Sr77": [4.07, 9.48, 2.87], "Sr78": [11.09, 10.5, 0.31], "Sr79": [11.42, 5.0, 6.3], "Sr80": [5.34, 2.36, 4.06], "Sr81": [8.9, 3.42, 4.0], "Sr82": [13.21, 1.59, 5.3], "Sr83": [8.6, 10.82, 9.1], "Sr84": [1.09, 6.52, -0.32], "Ti85": [5.09, 8.64, 10.75], "Ti86": [7.66, 6.33, 9.13], "Ti87": [6.98, 4.16, 0.04], "Ti88": [10.41, 7.78, 8.99], "Ti89": [8.44, 0.3, 2.99], "Ti90": [7.17, 4.59, 6.58], "Ti91": [0.86, 10.81, 8.22], "Ti92": [1.6, 2.68, 8.3], "Ti93": [11.67, 9.97, 3.46], "Ti94": [2.65, 8.35, 8.69], "Ti95": [6.72, 9.48, 4.64], "Ti96": [7.35, 0.8, 6.34], "Ti97": [3.55, 3.05, 0.04], "Ti98": [3.61, 3.7, 6.47], "Ti99": [8.92, 1.93, 0.59], "Ti100": [10.75, 6.55, 2.76], "Ti101": [1.93, 7.31, 3.64], "Ti102": [9.43, 5.97, 0.23], "Ti103": [2.33, 1.12, 2.14], "Ti104": [3.28, 11.07, 10.12], "Al105": [10.32, 1.08, 6.12]}}, "gap_in_hse06_ev": 4.8, "gap_in_r2scan_ev": 3.43, "levels": [{"charges": "0/−1", "above_valence_edge_in_hse06_ev": 1.08, "below_conduction_edge_in_hse06_ev": 3.72, "above_valence_edge_in_r2scan_ev": 0.47, "notes_on_hse06": ["Here the spin changes on the atoms beside the Al, and hardly on the Al itself."]}], "vertical_levels": [{"from_charge": "0", "to_charge": "−1", "above_valence_edge_in_hse06_ev": 2.9, "below_conduction_edge_in_hse06_ev": 1.89}], "states_in_hse06": [{"charge": "0", "unpaired_electrons": 1, "carriers": "on or beside the defect", "lowest_of_the_charges_tried_at_fermi_levels": "below 1.08 eV", "formation_energy_in_r2scan_ev": 2.94, "bonds_of_the_added_Al": "O at 1.73, O at 1.76, O at 1.77, O at 1.79 Å", "atoms_with_most_spin": [{"atom": "O18", "spin": 0.76, "from_the_added_atom_angstrom": 1.8, "bonds": "Al at 1.79, Sr at 2.48, Sr at 2.65, Sr at 3.05 Å"}, {"atom": "O41", "spin": 0.2, "from_the_added_atom_angstrom": 2.7, "bonds": "Ti at 1.92, Ti at 2.10, Sr at 2.56, Sr at 2.73 Å"}], "other_minima": [{"uncorrected_energy_over_this_in_hse06_ev": 0.06, "unpaired_electrons": 1}], "unpaired_electrons_tried_in_either_method": [1], "starts": {"HSE06": 4, "r²SCAN": 9}, "largest_force_ev_per_angstrom": 0.035, "relaxed_positions_of_atoms_that_moved_over_0.15_angstrom": {"O2": [3.28, 0.53, 3.66], "O4": [4.21, 2.94, 2.02], "O6": [11.27, 10.79, 5.16], "O9": [7.61, 6.19, -0.11], "O11": [9.95, 10.2, 2.63], "O12": [7.1, 10.4, 2.73], "O17": [10.47, 5.32, 3.96], "O18": [10.89, 2.46, 5.9], "O19": [9.66, 5.91, 9.28], "O20": [6.74, 5.08, 4.83], "O21": [10.61, 7.26, 7.17], "O22": [8.78, 1.02, 4.71], "O24": [8.9, 4.55, 6.41], "O25": [0.89, 10.65, 2.08], "O26": [4.1, 9.96, 9.05], "O27": [4.46, 1.36, 10.43], "O28": [3.47, 7.95, 7.41], "O31": [1.17, 2.31, 3.17], "O32": [5.19, 8.91, 5.15], "O33": [5.38, 3.92, 10.85], "O35": [9.21, 6.78, 1.84], "O36": [2.58, 4.09, 11.59], "O37": [1.82, 1.3, 9.44], "O39": [7.12, 4.28, 1.71], "O40": [2.24, 1.51, 0.75], "O41": [11.82, 12.78, 7.61], "O42": [1.79, 10.5, 7.16], "O43": [1.03, 7.65, 8.74], "O44": [10.47, 7.76, -0.28], "O45": [7.19, 1.82, 2.73], "O48": [3.9, 1.89, 6.46], "O50": [0.39, 3.93, 9.3], "O51": [10.95, 9.87, 8.8], "O52": [8.65, 8.24, 8.93], "O55": [7.25, 7.92, 3.64], "O57": [11.01, 5.32, 1.04], "O59": [9.02, 0.86, 7.33], "O61": [9.3, 3.79, 11.02], "O63": [3.73, 4.17, 4.88], "Sr64": [2.39, 4.43, 2.97], "Sr65": [7.89, 8.72, 1.2], "Sr68": [5.99, 6.18, 2.57], "Sr70": [0.83, 8.49, 6.3], "Sr72": [4.39, 6.58, 5.6], "Sr74": [0.41, 2.74, 11.6], "Sr75": [4.13, -0.47, 6.78], "Sr76": [9.64, 3.22, 8.57], "Sr78": [11.04, 10.27, 0.31], "Sr80": [5.19, 2.25, 4.19], "Sr81": [8.66, 3.62, 3.76], "Sr82": [13.12, 1.41, 5.71], "Sr84": [1.15, 6.34, -0.43], "Ti87": [7.12, 4.24, -0.01], "Ti89": [8.37, 0.52, 2.9], "Ti91": [0.7, 11.13, 8.41], "Ti92": [1.5, 2.89, 8.46], "Ti93": [11.43, 9.87, 3.57], "Ti94": [2.65, 8.53, 8.91], "Ti95": [6.8, 9.48, 4.47], "Ti97": [3.71, 3.12, 0.36], "Ti98": [3.57, 3.63, 6.6], "Ti99": [8.99, 1.97, 0.44], "Ti100": [10.81, 6.42, 2.65], "Ti102": [9.54, 5.99, 0.09], "Ti103": [2.0, 0.93, 2.46], "Ti104": [3.28, 11.12, 10.3], "Al105": [10.05, 0.88, 5.93]}}, {"charge": "−1", "unpaired_electrons": 0, "lowest_of_the_charges_tried_at_fermi_levels": "above 1.08 eV", "formation_energy_in_r2scan_ev": 3.41, "correction_included_in_hse06_ev": 0.18, "bonds_of_the_added_Al": "O at 1.73, O at 1.76, O at 1.81, O at 1.82 Å", "unpaired_electrons_tried_in_either_method": [0], "starts": {"HSE06": 1, "r²SCAN": 8}, "largest_force_ev_per_angstrom": 0.013, "relaxed_positions_of_atoms_that_moved_over_0.15_angstrom": {"O41": [12.03, 12.42, 7.46], "O59": [9.11, 0.96, 7.3], "Sr68": [6.4, 6.3, 2.4], "Sr82": [13.03, 1.66, 5.34], "Al105": [10.16, 1.06, 5.89]}}]}